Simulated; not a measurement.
{"material": "Zn on CdTe(001)", "family": "semiconductors under one contact", "design": {"semiconductor": "CdTe", "face": "(001)", "contact": "Zn"}, "name": "Zn on CdTe(001)", "semiconductor": "CdTe", "semiconductor_face": "(001)", "contact": "Zn", "contact_structure": "hcp", "contact_space_group": "P6_3/mmc", "spin": "none, so any magnetic order is left out", "terminating_element": null, "segregated_element": null, "method": "Periodic cells of alternating semiconductor and contact, each with two interfaces and its own orientation of the contact, which takes the strain. The learned potential PET-MAD chose each cell's endings and arrangement. Our DFT code then relaxed all but the semiconductor's middle in r²SCAN (PAW, 480 eV). A barrier joins r²SCAN's Fermi level to the bulk's HSE06 band edges through the electrostatic potential in that middle, with spin–orbit coupling in the valence edge. It and the interface energy are means of the cell's two interfaces. The interface energy is against the bulk semiconductor and the strained contact, whose strain energy is the learned potential's, at the chemical potentials given, and against the pure element for any added atoms. A relaxation has settled once its forces are under 0.12 eV/Å and the next step promises under 0.03 eV, or once they are under 0.35 eV/Å and two steps have gained under 0.03 eV.", "check_against_measurements": {"summary": "The calculated electron barriers were compared with 84 published values, for cleanly laid metals and a few silicides on 16 semiconductors, and their difference between two semiconductors under one contact was 0.42 eV off (root mean square), or 0.38 eV without two partly finished cases. Diamond, SiC, GaN and ZnO were then set aside, as their barriers had been 0.6 to 1.2 eV off in separate checks of changing the contact, and on the other eleven it was 0.30 eV off, against 0.58 eV for predicting none, with barriers that were 0.16 eV too low on average, and nearly 0.4 eV on ZnS, ZnTe and CdTe. The difference between two contacts on one III–V crystal was worse than predicting none, and so was that between two nitrides or other such compounds on Si or Ge. On Ge, counting a later comparison, six of the seven contacts that were calculated under 0.35 eV measure 0.49 to 0.60. The ordered alloys, InAs, GaSb, AlSb, AlP, BP, BAs, BeTe, CdSe, the polar faces of CdS, compound contacts on any of these but Si and Ge, hole barriers, interface energies and the effect of changing the face are unchecked.", "properties": {"electron barrier": {"bar": "missed, with an error in a change of 0.42 eV, against a bar of 0.40 and 1.50 for predicting no change, once two partly finished cases are counted", "least_change_taken_as_resolved": "0.45 eV"}}, "failed": {"a barrier's change between two contacts on one III–V crystal": "an error in a change of 0.22 eV, against a bar of 0.40 and 0.17 for predicting no change", "a barrier's change between two nitrides or other such compounds on Si or Ge": "an error in a change of 0.36 eV, against a bar of 0.40 and 0.26 for predicting no change"}}, "notes": ["with one cell, the barrier is that of the arrangement found, and another search could give a different one", "every interface is clean and at 0 K; the search lets the outer 3 to 4 Å of each crystal mix, which for a reactive metal can take up most or all of the contact, as that may be only 11 Å thick", "the search is short and can miss the lowest arrangement, and the barriers have no image lowering or band bending", "the k-mesh is shifted to leave out the zone's centre, so states at a band's very edge aren't sampled; a negative barrier means that the Fermi level lies in the band, and its size is rough", "VASP supplied the band edges' small steps from the k-mesh to the true extrema, and the spin–orbit shift"], "caution": "Some of these results are doubtful; see the notes after them.", "electron_barrier_eV": 0.54, "hole_barrier_eV": 0.7, "hse06_band_gap_eV": 1.24, "interface_energy_J_per_m2": 0.38, "values_are": "means over the cells", "cells_without_a_result": 0, "barrier_standard_error_eV": 0.14, "barrier_standard_error_is": "from the 0.14 eV by which such a contact's cells usually scatter", "chemical_potentials_against_the_elements_eV": {"Cd": -0.57, "Te": -0.57, "Zn": 0.0}, "cells": [{"contact_face": "(0001)", "contact_strains_percent": [-0.1, -3.9], "area_angstrom2": 86.1, "formula": "Cd28Te32Zn92", "electron_barrier_eV": 0.54, "hole_barrier_eV": 0.7, "interface_energy_J_per_m2": 0.38, "k_mesh": [4, 4, 1], "largest_force_eV_per_angstrom": 0.035, "relaxation_settled": true, "thickest_mixed_layer_angstrom": 0.0, "contact_atoms": 92, "contact_atoms_over_3.6_angstrom_from_the_semiconductors": 75, "structure_from_the_learned_potential": {"lattice_angstrom": [[9.278, 0.0, 0.0], [0.0, 9.278, 0.0], [4.025, 2.291, 41.75]], "species": ["Zn", "Zn", "Zn", "Zn", "Zn", "Zn", "Zn", "Zn", "Zn", "Zn", "Zn", "Zn", "Zn", "Zn", "Zn", "Zn", "Zn", "Zn", "Zn", "Zn", "Zn", "Zn", "Zn", "Zn", "Zn", "Zn", "Zn", "Zn", "Zn", "Zn", "Zn", "Te", "Te", "Te", "Te", "Cd", "Cd", "Cd", "Cd", "Te", "Te", "Te", "Te", "Cd", "Cd", "Cd", "Cd", "Te", "Te", "Te", "Te", "Cd", "Cd", "Cd", "Cd", "Te", "Te", "Te", "Te", "Cd", "Cd", "Cd", "Cd", "Te", "Te", "Te", "Te", "Cd", "Cd", "Cd", "Cd", "Te", "Te", "Te", "Te", "Cd", "Cd", "Cd", "Cd", "Te", "Te", "Te", "Te", "Cd", "Cd", "Cd", "Cd", "Te", "Te", "Te", "Te", "Zn", "Zn", "Zn", "Zn", "Zn", "Zn", "Zn", "Zn", "Zn", "Zn", "Zn", "Zn", "Zn", "Zn", "Zn", "Zn", "Zn", "Zn", "Zn", "Zn", "Zn", "Zn", "Zn", "Zn", "Zn", "Zn", "Zn", "Zn", "Zn", "Zn", "Zn", "Zn", "Zn", "Zn", "Zn", "Zn", "Zn", "Zn", "Zn", "Zn", "Zn", "Zn", "Zn", "Zn", "Zn", "Zn", "Zn", "Zn", "Zn", "Zn", "Zn", "Zn", "Zn", "Zn", "Zn", "Zn", "Zn", "Zn", "Zn", "Zn", "Zn"], "cartesian_positions_angstrom": [[3.984, 8.026, -17.201], [8.934, 9.193, -17.223], [7.038, 1.827, -17.229], [2.637, 2.995, -17.214], [8.263, 6.7, -17.214], [4.529, 1.182, -17.031], [5.81, 6.153, -17.176], [5.158, 3.678, -17.15], [0.852, 4.864, -16.936], [0.216, 2.375, -16.923], [1.488, 7.379, -16.99], [3.314, 5.538, -16.812], [7.61, 4.334, -16.437], [6.467, 8.571, -16.471], [2.089, 0.575, -16.296], [8.111, 0.914, -14.816], [6.143, 2.851, -14.787], [3.619, 2.18, -14.63], [9.238, 5.899, -14.522], [0.649, 8.359, -14.55], [4.335, 4.66, -14.514], [4.952, 7.155, -14.566], [8.757, 3.413, -14.252], [5.507, 0.402, -14.246], [2.459, 6.486, -14.197], [7.454, 7.76, -13.987], [6.758, 5.33, -13.93], [1.201, 1.556, -13.844], [1.92, 3.975, -13.795], [3.128, 8.899, -13.852], [7.176, 1.966, -12.553], [2.37, 5.248, -11.484], [2.251, 0.535, -11.456], [6.961, 8.917, -11.434], [7.015, 4.31, -11.396], [0.166, 4.601, -9.847], [4.572, 4.576, -9.86], [4.563, 9.282, -9.838], [0.062, 9.149, -9.798], [4.626, 6.942, -8.232], [0.024, 2.274, -8.227], [4.66, 2.309, -8.183], [9.262, 6.886, -8.15], [7.004, 2.327, -6.559], [6.914, 6.965, -6.55], [2.323, 2.316, -6.556], [2.333, 6.958, -6.552], [6.959, 4.639, -4.92], [6.959, 9.278, -4.92], [2.32, 4.639, -4.92], [2.32, 9.278, -4.92], [0.0, 0.0, -3.28], [0.0, 4.639, -3.28], [4.639, 0.0, -3.28], [4.639, 4.639, -3.28], [0.0, 2.32, -1.64], [0.0, 6.959, -1.64], [4.639, 2.32, -1.64], [4.639, 6.959, -1.64], [2.32, 6.959, 0.0], [2.32, 2.32, 0.0], [6.959, 6.959, 0.0], [6.959, 2.32, 0.0], [2.32, 9.278, 1.64], [2.32, 4.639, 1.64], [6.959, 9.278, 1.64], [6.959, 4.639, 1.64], [4.639, 4.639, 3.28], [4.639, 0.0, 3.28], [9.278, 4.639, 3.28], [9.278, 0.0, 3.28], [4.639, 6.959, 4.92], [4.639, 2.32, 4.92], [9.278, 6.959, 4.92], [9.278, 2.32, 4.92], [6.952, 2.287, 6.556], [6.963, 6.975, 6.556], [2.315, 2.372, 6.552], [2.321, 6.951, 6.551], [2.374, 0.021, 8.153], [6.971, 4.63, 8.177], [6.987, 9.27, 8.229], [2.346, 4.66, 8.237], [0.114, 9.203, 9.804], [0.001, 4.712, 9.829], [4.658, 9.132, 9.846], [4.715, 4.742, 9.864], [4.95, 2.289, 11.39], [0.367, 2.321, 11.435], [8.683, 7.01, 11.438], [4.037, 6.934, 11.505], [7.3, 2.102, 12.502], [5.326, 7.431, 13.826], [0.412, 6.232, 13.833], [7.768, 8.138, 13.846], [3.975, 2.582, 13.925], [1.566, 1.893, 14.018], [2.807, 6.887, 14.132], [5.909, 0.584, 14.26], [8.931, 3.84, 14.199], [4.677, 5.001, 14.481], [2.169, 4.396, 14.601], [3.435, 0.08, 14.591], [0.958, 8.696, 14.629], [7.154, 5.698, 14.578], [6.466, 3.182, 14.77], [8.406, 1.249, 14.74], [8.658, 7.218, 16.299], [4.925, 1.689, 16.424], [0.645, 2.876, 16.496], [3.688, 6.006, 16.697], [6.83, 9.071, 17.078], [4.374, 8.465, 17.188], [1.848, 7.821, 17.075], [8.063, 4.771, 17.131], [5.561, 4.134, 17.164], [6.194, 6.633, 17.039], [3.08, 3.494, 17.253], [2.543, 1.026, 17.104], [1.222, 5.341, 17.111], [0.016, 0.375, 17.157], [7.436, 2.276, 17.21], [2.974, 8.984, 19.592], [0.506, 8.357, 19.69], [7.319, 7.754, 19.927], [4.807, 7.107, 19.865], [3.571, 2.175, 19.724], [1.089, 1.64, 19.229], [7.916, 0.934, 19.465], [5.446, 0.315, 19.506], [4.198, 4.67, 19.47], [1.738, 4.031, 19.706], [8.575, 3.423, 20.011], [6.089, 2.791, 19.657], [2.363, 6.501, 19.373], [9.123, 5.913, 19.369], [6.68, 5.293, 19.459], [4.385, 8.568, 22.185], [1.928, 7.955, 22.025], [8.738, 7.355, 22.315], [6.226, 6.713, 22.188], [5.004, 1.767, 22.035], [2.492, 1.158, 22.258], [0.041, 0.569, 21.873], [6.853, 9.202, 22.379], [5.608, 4.266, 21.941], [3.148, 3.646, 22.199], [0.672, 2.976, 22.419], [7.45, 2.403, 22.282], [3.706, 6.108, 22.562], [1.285, 5.503, 21.862], [8.091, 4.88, 22.292]]}, "structure_relaxed_in_r2scan": {"lattice_angstrom": [[9.278, 0.0, 0.0], [0.0, 9.278, 0.0], [4.205, 2.46, 41.414]], "species": ["Zn", "Zn", "Zn", "Zn", "Zn", "Zn", "Zn", "Zn", "Zn", "Zn", "Zn", "Zn", "Zn", "Zn", "Zn", "Zn", "Zn", "Zn", "Zn", "Zn", "Zn", "Zn", "Zn", "Zn", "Zn", "Zn", "Zn", "Zn", "Zn", "Zn", "Zn", "Te", "Te", "Te", "Te", "Cd", "Cd", "Cd", "Cd", "Te", "Te", "Te", "Te", "Cd", "Cd", "Cd", "Cd", "Te", "Te", "Te", "Te", "Cd", "Cd", "Cd", "Cd", "Te", "Te", "Te", "Te", "Cd", "Cd", "Cd", "Cd", "Te", "Te", "Te", "Te", "Cd", "Cd", "Cd", "Cd", "Te", "Te", "Te", "Te", "Cd", "Cd", "Cd", "Cd", "Te", "Te", "Te", "Te", "Cd", "Cd", "Cd", "Cd", "Te", "Te", "Te", "Te", "Zn", "Zn", "Zn", "Zn", "Zn", "Zn", "Zn", "Zn", "Zn", "Zn", "Zn", "Zn", "Zn", "Zn", "Zn", "Zn", "Zn", "Zn", "Zn", "Zn", "Zn", "Zn", "Zn", "Zn", "Zn", "Zn", "Zn", "Zn", "Zn", "Zn", "Zn", "Zn", "Zn", "Zn", "Zn", "Zn", "Zn", "Zn", "Zn", "Zn", "Zn", "Zn", "Zn", "Zn", "Zn", "Zn", "Zn", "Zn", "Zn", "Zn", "Zn", "Zn", "Zn", "Zn", "Zn", "Zn", "Zn", "Zn", "Zn", "Zn", "Zn"], "cartesian_positions_angstrom": [[3.782, 7.828, -17.136], [8.773, 9.045, -17.101], [6.872, 1.613, -17.063], [2.517, 2.844, -17.176], [8.103, 6.592, -17.096], [4.387, 0.998, -17.102], [5.636, 5.998, -17.141], [4.984, 3.5, -16.991], [0.679, 4.734, -16.947], [0.079, 2.249, -17.037], [1.315, 7.229, -17.039], [3.126, 5.345, -16.905], [7.472, 4.151, -16.784], [6.298, 8.429, -16.629], [1.976, 0.429, -16.45], [8.278, 1.104, -14.648], [6.33, 3.046, -14.686], [3.825, 2.356, -14.625], [9.422, 6.077, -14.416], [0.798, 8.5, -14.436], [4.502, 4.862, -14.596], [5.137, 7.314, -14.465], [8.908, 3.602, -14.468], [5.712, 0.554, -14.391], [2.66, 6.676, -14.475], [7.602, 7.926, -14.038], [6.974, 5.452, -13.917], [1.408, 1.769, -14.021], [2.089, 4.197, -13.841], [3.275, 9.122, -13.968], [7.031, 2.052, -12.42], [2.302, 5.322, -11.45], [2.302, 0.619, -11.512], [6.978, 8.968, -11.396], [6.965, 4.409, -11.356], [0.149, 4.548, -9.838], [4.489, 4.564, -9.872], [4.542, 9.264, -9.846], [0.135, 9.152, -9.852], [4.622, 6.934, -8.224], [0.02, 2.24, -8.211], [4.644, 2.3, -8.185], [9.27, 6.892, -8.174], [6.984, 2.325, -6.564], [6.93, 6.968, -6.565], [2.317, 2.318, -6.554], [2.324, 6.961, -6.559], [6.959, 4.639, -4.92], [6.959, 9.278, -4.92], [2.32, 4.639, -4.92], [2.32, 9.278, -4.92], [0.0, 0.0, -3.28], [0.0, 4.639, -3.28], [4.639, 0.0, -3.28], [4.639, 4.639, -3.28], [0.0, 2.32, -1.64], [0.0, 6.959, -1.64], [4.639, 2.32, -1.64], [4.639, 6.959, -1.64], [2.32, 6.959, 0.0], [2.32, 2.32, 0.0], [6.959, 6.959, 0.0], [6.959, 2.32, 0.0], [2.32, 9.278, 1.64], [2.32, 4.639, 1.64], [6.959, 9.278, 1.64], [6.959, 4.639, 1.64], [4.639, 4.639, 3.28], [4.639, 0.0, 3.28], [9.278, 4.639, 3.28], [9.278, 0.0, 3.28], [4.639, 6.959, 4.92], [4.639, 2.32, 4.92], [9.278, 6.959, 4.92], [9.278, 2.32, 4.92], [6.95, 2.282, 6.571], [6.958, 6.954, 6.57], [2.311, 2.342, 6.571], [2.319, 6.943, 6.571], [2.365, 0.002, 8.191], [6.951, 4.618, 8.205], [6.991, 9.254, 8.238], [2.338, 4.642, 8.245], [0.094, 9.148, 9.864], [-0.003, 4.698, 9.862], [4.681, 9.134, 9.892], [4.698, 4.743, 9.922], [4.858, 2.287, 11.466], [0.292, 2.278, 11.443], [8.614, 6.959, 11.492], [3.936, 6.94, 11.497], [7.231, 2.208, 12.519], [5.052, 7.232, 13.893], [0.121, 6.027, 13.946], [7.495, 7.899, 13.995], [3.775, 2.336, 14.023], [1.312, 1.692, 14.102], [2.575, 6.637, 14.333], [5.654, 0.389, 14.501], [8.684, 3.604, 14.489], [4.376, 4.817, 14.7], [1.919, 4.171, 14.494], [3.185, -0.13, 14.576], [0.747, 8.502, 14.51], [6.891, 5.493, 14.638], [6.19, 3.006, 14.748], [8.15, 1.002, 14.74], [8.758, 7.313, 16.474], [5.037, 1.824, 16.784], [0.766, 3.021, 16.723], [3.843, 6.19, 16.941], [6.951, 9.222, 17.105], [4.465, 8.634, 17.159], [1.965, 7.984, 17.051], [8.194, 4.911, 17.158], [5.689, 4.305, 17.121], [6.338, 6.782, 17.218], [3.197, 3.689, 17.223], [2.596, 1.196, 17.173], [1.352, 5.522, 17.252], [0.141, 0.534, 17.188], [7.576, 2.43, 17.15], [3.045, 9.051, 19.587], [0.566, 8.416, 19.516], [7.389, 7.808, 19.561], [4.892, 7.195, 19.528], [3.671, 2.242, 19.48], [1.18, 1.633, 19.56], [7.986, 0.997, 19.502], [5.508, 0.395, 19.521], [4.272, 4.721, 19.608], [1.81, 4.1, 19.638], [8.627, 3.476, 19.504], [6.138, 2.863, 19.547], [2.416, 6.583, 19.544], [9.211, 5.959, 19.572], [6.744, 5.335, 19.51], [4.443, 8.598, 21.976], [1.973, 7.979, 21.945], [8.766, 7.361, 21.948], [6.283, 6.757, 22.015], [5.059, 1.799, 21.883], [2.572, 1.176, 21.977], [0.105, 0.562, 21.916], [6.909, 9.225, 21.912], [5.681, 4.262, 21.946], [3.215, 3.649, 22.008], [0.739, 3.016, 21.995], [7.524, 2.417, 21.968], [3.808, 6.127, 21.961], [1.343, 5.516, 22.058], [8.145, 4.885, 21.899]]}}], "notes_on_the_results": {"notes": ["in cell 1 the two interfaces together are rich in the semiconductor's anions, as the search could choose among a face's endings and add atoms; a real contact with fewer to draw on could have another barrier", "the chemical potentials given are in the middle of the range that the two crystals allow; the search could add or remove atoms at those, as if from a reservoir, and the interface energy includes what that gained; had the two crystals been their only source, with pure elements left over, the same cells would give about 0.6 J/m², or less if those elements reacted in turn", "the learned potential has this contact's own cell up to 12% from r²SCAN's, so its choice of cells, and the strain energy that the interface energy rests on, are less sure", "the calculated gap is 0.2 to 0.4 eV narrower than the measured one"]}, "run_times": ["structure search with the learned potential PET-MAD (152 atoms): 1,035 s on 16 vCPUs (AMD EPYC).", "r²SCAN relaxation in our DFT code (152 atoms): 535 s on 16 vCPUs (AMD EPYC).", "r²SCAN single point in our DFT code (152 atoms): 716 s on 60 vCPUs (AMD EPYC)."]}